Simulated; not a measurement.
{"fragment": "H2", "formula": "H2", "face": "Al₃Ta(110)", "about": "Part of a network of reactions for the thermal atomic layer deposition of Al3Ta on itself. The slab was cut from the crystal at rev-vdW-DF2's lattice (a = 3.846, c = 8.550 Å), and is 8.1 Å thick, with its lowest 57% of atoms held and Al outermost. In rev-vdW-DF2 it had the lowest surface energy of 23 endings of 9 low-index faces that aren't polar, each in its smallest cell, at chemical potentials midway between those of the film's equilibria with its two neighbouring solids. In rev-vdW-DF2's tests of this slab with Cl, CO and an adatom, a finer k-mesh than the energies' moved an energy of adsorption by up to 0.01 eV (0.7%), a wider cell (where the site was the same) by 0.01 eV (0.6%), and more held layers by 0.04 eV (2.3%), where the percentages are of those energies' mean size.", "method": "Plane-wave PAW DFT. rev-vdW-DF2 made the structures and vibrations, from starts that learned potentials proposed, and r²SCAN+rVV10, optB88-vdW and RPBE are single points on those structures. optB88-vdW is close kin to rev-vdW-DF2, so their agreement shows little, and RPBE has no dispersion, so it binds large fragments too weakly. A star marks what is adsorbed. Each fragment is alone in its cell on a clean face, where a film that grows is crowded and rough. Energies are electronic, with no zero-point energy unless they say so. The slab is Al66Ta18, with its lowest 48 atoms held, in a cell of 1.40 nm² by 25 Å, with a dipole correction. Its k-mesh is 2×2 shifted for structures and 3×3 for energies, which are extrapolated from a Gaussian smearing of 0.2 eV. Each energy had a search for lower electronic states. rev-vdW-DF2's also tested for a magnet, and the other methods have spin only where it found one. Free molecules and solids were relaxed in rev-vdW-DF2 too, in cells and meshes of their own, and each method has one cutoff for them and the slab. Atoms count as bonded within 1.22 times the sum of their covalent radii plus 0.1 Å, and hollows of different stacking aren't told apart. Wavenumbers are with the slab held still, so by the reduced mass the stretch of a bond to one of its atoms is too low, by up to about half where that atom is much the lighter.", "search": "The learned potential PET-MAD relaxed 40 starts, which were made by bringing the free molecule down onto the face, so a form that lies behind a barrier isn't among them. It then tried 16 changes to the lowest. Another learned potential relaxed 48 more starts. DFT relaxed 5 of the proposed structures.", "known_errors": ["Against 9 binding energies of H, O and small molecules on Ru, Rh and Ir, derived from measurements, the mean absolute error was 0.33 eV (29% of the mean size) in rev-vdW-DF2, 0.49 (43%) in r²SCAN+rVV10, 0.33 (29%) in optB88-vdW and 0.29 (25%) in RPBE. In rev-vdW-DF2, all of them were too strong. RPBE's error is mostly that of NH₃ and two alkanes, which it binds too weakly or not at all. In rev-vdW-DF2, 7 differences between them of over 0.2 eV (0.61 on average) were 25% off, and 100% had the right sign. So rev-vdW-DF2 missed our pass mark (0.2 eV and 25%, with differences under 50% off and 85% right in sign). Trends between faces are barely tested. No measured case had a halogen, a precursor or a large ligand, or was on Mo or a compound.", "A random 75 early fragments were searched again, about three times as hard and from another seed. In rev-vdW-DF2 that found a state over 0.1 eV lower (3% of a mean formation energy) in 6 of them, by at most 0.8 eV. The larger ones among them had had about 50 to 65 starts on PET-MAD, where later ones have 112."], "adsorption_energy_eV": {"reaction": "H2(g) → H2*", "rev-vdW-DF2": -0.06, "r²SCAN+rVV10": -0.05, "optB88-vdW": -0.07, "RPBE": 0.01, "range": "0.08 eV, of values near zero (0.02 eV without RPBE)", "signs": "too near zero to tell"}, "desorption": {"about": "Whole, by detailed balance with an ideal gas, assuming that every collision sticks with no barrier, on 15 sites a nm². It may react sooner. The adsorbate's atoms vibrate harmonically on a rigid slab, with imaginary modes and those under 50 cm⁻¹ raised to that, which understates the entropy of what is loosely bound.", "°C": [200, 300, 400], "rev-vdW-DF2_zero_point_change_on_adsorbing_eV": 0.03, "free_energy_of_adsorption_at_10_Pa_eV": {"rev-vdW-DF2": [0.64, 0.77, 0.9], "r²SCAN+rVV10": [0.64, 0.78, 0.91], "optB88-vdW": [0.63, 0.76, 0.89]}, "log10_rate_constant_per_s": {"rev-vdW-DF2": [11.6, 11.5, 11.5], "r²SCAN+rVV10": [11.6, 11.6, 11.5], "optB88-vdW": [11.5, 11.4, 11.4], "range": [0.1, 0.2, 0.1]}, "unbound_at_this_structure_or_too_weakly_bound_for_a_rate_in": ["RPBE"]}, "in_rev-vdW-DF2": {"bonded": "no bond to the slab", "bonds_to_the_slab_Å": "none, and the nearest contact is 3.59 Å", "own_bonds_Å": {"H1–H2": 0.75}, "bader_charge_e": -0.02, "bader_charges_e": {"H1": -0.02, "H2": -0.0}, "work_function_eV": {"clean": 4.01, "with_it": 4.0}, "largest_move_of_a_slab_atom_Å": 0.0, "wavenumbers_cm-1": "70 85 111 129 130 4256", "structure_Å": "H1 0.00 0.00 2.58; H2 0.05 0.02 3.33"}, "run_times": ["a search for a fragment's poses with the learned potential PET-MAD (86 atoms): 102 s on 16 vCPUs (AMD EPYC).", "relaxations with a learned potential, and not DFT (86 atoms): 6 s on one shared H100.", "rev-vdW-DF2 relaxation of a slab, 6 runs (84 to 86 atoms): 35 to 775 s each on 16 vCPUs (AMD EPYC, Intel Xeon).", "rev-vdW-DF2 single point on a slab, with a search for lower electronic states, 3 runs (84 to 86 atoms): 18 to 590 s each on 16 vCPUs (AMD EPYC, Intel Xeon).", "r²SCAN+rVV10 single point on a slab, with a search for lower electronic states, 2 runs (84 to 86 atoms): 108 to 126 s each on 16 vCPUs (AMD EPYC).", "optB88-vdW single point on a slab, with a search for lower electronic states, 2 runs (84 to 86 atoms): 29 to 110 s each on 16 vCPUs (AMD EPYC, Intel Xeon).", "RPBE single point on a slab, with a search for lower electronic states, 2 runs (84 to 86 atoms): 28 to 31 s each on 16 vCPUs (AMD EPYC).", "rev-vdW-DF2 force constants of an adsorbate by finite differences in the DFT code (86 atoms): 280 s on 16 vCPUs (Intel Xeon)."]}